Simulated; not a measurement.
{"formula": "Co2VIn", "space_group": "P4/mmm", "property": "optical response and colour of a metal", "method": {"name": "r²SCAN", "program": "dft", "known_error": "In our tests on 21 metals, its reflectance near 633 nm missed the measured one by 4 percentage points in the median, but by 19 to 28 in copper, TiN and AuAl₂, and in an earlier test by 38 in VN."}, "notes": ["The spectrum is that of independent particles, without local fields or spin–orbit coupling. The free electrons' damping isn't calculated, but taken as 0.1 eV. The transitions between bands are smeared by 0.1 eV, and their lifetimes, which would smooth peaks and dips, are left out.", "A reflectance is a flat surface's at normal incidence, and the colour is that of its mirror reflection in daylight. They and ε are means over polarisations. The film is free-standing and has that mean ε, and the sunlight is AM1.5G. The sphere is far smaller than the wavelength, and a value for a range is a mean over photon energy.", "These are the figures of the magnetic order that is given, and can change much with that order. The plasma energy and colour can be far off if the moments are false. Its magnetic order, with its orbitals, has less symmetry than the structure, and so adds to any difference between polarisations. Domains, or warmth, would average that part out.", "The lowest plasmon is taken as the first energy at which ε₁ rises through zero with an ε₂ under 2, or under 5 if that zero is sharp. The strongest peak of energy loss can lie far higher. Over 8 eV ε₁ often grazes zero, so the plasmon can be many eV wide, and another zero could have counted. Its energy hasn't been tested against measurement.", "The remaining notes are on the crystal's structure and ground state.", "r²SCAN puts the magnetic metals Cr, Fe and Co too low in energy beside many of their compounds, so one that has been made can seem unstable, most of all where that element is among its competing phases.", "r²SCAN can give a metal moments that are too large, or that the real one lacks, and can choose the wrong order."], "values": {"unscreened_plasma_energy_of_free_electrons_eV": 2.15, "least_unscreened_plasma_energy_over_polarisations_eV": 1.55, "polarisation_of_plasmon_and_onset": "across c", "lowest_plasmon_eV": 14.07, "interband_onset_eV": null, "reflectance_percent": {"450 nm": 61, "550 nm": 55, "633 nm": 54, "650 nm": 55}, "permittivity_at_633_nm": {"ε1": 15, "ε2": 28}, "interband_ε2": {"0.5 eV": 24, "0.75 eV": 21, "1 eV": 31, "1.25 eV": 22, "1.5 eV": 25, "2 eV": 28, "3 eV": 24, "5 eV": 10}, "colour_CIELAB": {"L*": 79, "a*": 0, "b*": -5, "C*": 5}, "sunlight_absorbed_by_an_opaque_piece_percent": 45, "daylight_through_a_10_nm_film_percent": 14, "width_of_hyperbolic_range_eV": 0.0, "absorption_of_a_small_sphere_in_water_um2_per_um3": {"400 to 700 nm": 7.9, "700 to 1350 nm": 2.9}, "mean_interband_ε2_from_800_to_2500_nm": 25}, "structure": {"cell": {"a": 3, "c": 6.039}, "sites": [["Co", "2g", 0, 0, 0.2134], ["V", "1c", 0.5, 0.5, 0], ["In", "1d", 0.5, 0.5, 0.5]], "relaxed_in": "r²SCAN", "starting_structure": "a guess, made by putting other elements into a known structure and scaling its cell"}, "ground_state": {"method": "r²SCAN", "program": "dft", "energy_above_hull_meV_per_atom": 24, "magnetic_order": "ferrimagnetic"}, "notes_on_the_results": {"notes": ["The free electrons' plasma energy is 2.15 eV (2.4 across c and 1.6 along c). The plasmon is given for light polarised across c, where the crystal conducts best. That polarisation's ε₁ first rises through zero at 0.35 eV, but with an ε₂ of 31 that is too damped to count as a plasmon. The lowest zero that is sharp, or has little loss, is the plasmon at 14.07 eV.", "Up to 8 eV, the mean ε₂ of the transitions between bands has local peaks of 33 at 1.0 eV and 34 at 2.5 eV. For light polarised across c, the ε₂ of the transitions between bands is already over 1 at 0.3 eV, the lowest energy that is looked at, so no onset is given. A clear window, in which it stays under 1 just above the plasmon, is looked for only where the plasmon lies under 5 eV.", "At 633 nm, depending on the polarisation, it reflects 53% across c and 58% along c, a contrast of 5 points.", "The absorption of a small sphere of it in water has no strong, clear peak between 0.5 and 5 eV, but rises to 50 μm² per μm³ by 5 eV. The sphere's plasmon needs ε₁ near −3.5 and a small ε₂.", "From 2.62 eV to 2.74 eV, ε₁ is negative for one polarisation and positive for another, and that is the widest of several such stretches. But to count as hyperbolic it has to be larger in size than ε₂ in both, and no such range is 0.05 eV wide. Within that stretch it comes nearest at 2.67 eV, where ε is 2.2 + 32i across c and −2.6 + 33i along c."]}, "run_times": {"this_property": ["r²SCAN single point with independent-particle optics (8 atoms, 768 k-points, 192-point k-mesh for the optics, 126 bands, k·p interpolation between the k-points, spin-polarised): 2.7 min on 4 vCPUs (AMD EPYC)."]}}